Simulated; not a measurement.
{"formula": "SrHgNpI6", "space_group": "P312", "property": "relaxed structure and formation energy", "method": {"name": "r²SCAN+rVV10", "program": "dft", "known_error": "On compounds of Pa to Cm in our tests, with or without rVV10, it missed over 50 measured formation enthalpies by 0.07 to 0.08 eV per atom and 147 volumes by 2.2% on average."}, "notes": ["A learned potential took the relaxation's first steps, and DFT finished it. No distortion of lower symmetry was looked for, except any that an order of spins or orbitals brings, so the crystal may be unstable against one.", "The values with spin–orbit coupling rest on a further run, with no atom moved and the spins started along c. All the others leave it out. With Pa to Cm we haven't tested the coupling's effect on the formation energy against measurement, and it can differ much between functionals and between programs.", "The hull is built from a list of measured and predicted phases of these elements, in the same method. Most of those were relaxed by a learned potential and then loosely by DFT, which in a few left the potential's cell as it was.", "In our tests the cohesive energies of Th to Cm missed by up to 1 eV per atom.", "Our list of phases has no other structure of this formula, so none was compared.", "A partly filled 5f shell has several states in r²SCAN, and a calculation can end in one that is up to 0.1 eV per atom above the lowest, with another gap and another ranking of the magnetic orders.", "The moments on neptunium are the spins alone, without the orbital moment, which opposes the spin and is usually as large or larger. The real moments on neptunium, and their order, may be quite different, or they may vanish.", "Neptunium has no stable isotope, so this crystal is radioactive.", "Its gap is called direct or indirect in the zone of the magnetic cell, which is twice as large as the crystal's primitive cell and folds its bands. r²SCAN puts the filled 5f levels of neptunium too high and the empty ones too low, so the real gap may be much wider than r²SCAN's, as it was by 1.5 to 2 eV in our tests of three dioxides.", "Its band edges weren't searched for again with spin–orbit coupling, so its gap with that may be too wide. Its two gaps alone don't show whether spin–orbit coupling has inverted the bands.", "With spin–orbit coupling a gap in r²SCAN+rVV10 is usually too narrow, unless the bands are inverted, so it needn't be nearer the real one than the gap without.", "r²SCAN+rVV10 can choose the wrong magnetic order, or give one to a crystal that really has none."], "caution": "Some of these results are doubtful; see the notes after them.", "structure": {"cell": {"a": 8.065, "c": 7.394}, "sites": [["Sr", "1a", 0, 0, 0], ["Hg", "1d", "1/3", "2/3", 0.5], ["Np", "1e", "2/3", "1/3", 0], ["I", "6l", 0.357, 0.0387, 0.7587]], "relaxed_in": "r²SCAN+rVV10", "before_relaxation": {"source": "a calculated one from the Alexandria database", "space_group": "P312", "cell": {"a": 8.092, "c": 9.14}, "sites": [["Sr", "1a", 0, 0, 0], ["Hg", "1d", "1/3", "2/3", 0.5], ["Np", "1e", "2/3", "1/3", 0], ["I", "6l", 0.3604, 0.0361, 0.8057]]}}, "values": {"formation_energy_eV_per_atom": -1.196, "energy_above_hull_meV_per_atom": 138, "cohesive_energy_eV_per_atom": 3.01, "band_gap_eV": 0.27, "gap_is_direct": false, "least_direct_gap_eV": 0.37, "density_g_per_cm3": 5.13, "volume_Å3_per_atom": 46.28, "magnetic_order": "antiferromagnetic", "kind_of_order_is_decided_in_this_method": true, "net_moment_μB_per_formula_unit": 0.0, "formation_energy_with_spin_orbit_eV_per_atom": -1.171, "band_gap_with_spin_orbit_eV": 0.16, "dimensions_of_bonding": 3, "is_polar": false, "nearest_neighbours_Å": {"Np–I": 3.02, "Sr–I": 3.27, "Hg–I": 3.48}, "neighbours": {"Sr": "6 I at 3.27 Å [SrI₆ octahedron, angles 80 to 94°]", "Hg": "6 I at 3.48 Å [HgI₆ octahedron, angles 83 to 93°]", "Np": "6 I at 3.02 Å [NpI₆ octahedron]", "I": "1 Np at 3.02 Å, 1 Sr at 3.27 Å and 1 Hg at 3.48 Å"}, "lowest_mixture_of_other_formulas": [{"formula": "NpI3", "space_group": "P6_3/m", "share_of_atoms": 0.444, "formation_energy_eV_per_atom": -1.396, "structure_is_by_analogy": true}, {"formula": "SrI2", "space_group": "Pnma", "share_of_atoms": 0.333, "formation_energy_eV_per_atom": -1.944, "structure_is_from": "the Materials Project"}, {"formula": "HgI", "space_group": "I4/mmm", "share_of_atoms": 0.222, "formation_energy_eV_per_atom": -0.295, "structure_is_from": "the Materials Project"}], "energy_above_that_mixture_meV_per_atom": 138}, "notes_on_the_results": {"notes": ["The crystal's relaxation moved far from the starting structure.", "Through its 6 I, Sr shares edges with 3 Np, and corners with 6 Hg. Through its 6 I, Hg shares corners with 6 Sr and 6 Np. Through its 6 I, Np shares edges with 3 Sr, and corners with 6 Hg.", "The crystal's strongest bonds, judged by their lengths, formed layers before its relaxation, and now form a three-dimensional network. A bond that joins them, Hg–I, has shortened from 4.02 to 3.48 Å.", "The formation energy is relative to fcc Sr (ferromagnetic in r²SCAN+rVV10, unlike the real metal; the moments lower that metal by about 8 meV per Sr atom), solid Hg, α-Np and solid I₂."]}, "run_times": {"relaxation_and_ground_state": ["The learned potential PET-OMat, first guess at the structure, which DFT may not use (9 atoms): 9 s on 4 vCPUs (AMD EPYC).", "r²SCAN+rVV10 single point, 4 runs (9 atoms, spin-polarised): from 2.6 min (4×4×4 k-mesh, light settings) to 7.5 min (96 k-points, light settings) on 4 vCPUs (Intel Xeon), summing to 17 min.", "r²SCAN+rVV10 single point, 9 runs (spin-polarised): from 48 s (18 atoms, 32 k-points, light settings) to 5.5 min (18 atoms, 75 k-points) on 16 vCPUs (Intel Xeon), summing to 23 min.", "r²SCAN+rVV10 relaxation, 7 runs (spin-polarised): from 93 s (9 atoms, 5×5×5 k-mesh, 2 steps) to 15 min (18 atoms, 32 k-points, 5 steps) on 16 vCPUs (Intel Xeon), summing to 47 min.", "r²SCAN+rVV10 relaxation (18 atoms, 75 k-points, spin-polarised, 2 steps): 11 min on 32 vCPUs (Intel Xeon).", "r²SCAN+rVV10 single point with band energies, 3 runs (18 atoms, spin-polarised): from 1.7 min (18 k-points, bands at 9 k-points) to 7.3 min (75 k-points, bands at 39 k-points) on 16 vCPUs (Intel Xeon), summing to 14 min.", "r²SCAN+rVV10+SOC single point with band energies (18 atoms, 18 k-points, bands at 9 k-points): 20 min on 16 vCPUs (Intel Xeon).", "Together these used 35 vCPU-hours."]}}